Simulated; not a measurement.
{"formula": "C11H8Br2", "space_group": "P-1", "property": "spin–orbit splittings at the band edges", "method": {"name": "r²SCAN with spin–orbit coupling", "program": "dft", "known_error": "In our tests on 11 semiconductors with no atom heavier than tellurium, r²SCAN's split-off energies were typically 5% under the measured ones (in Carrier and Wei, arXiv:cond-mat/0403409), while its gaps are usually too narrow, and its spin splittings have had only one test against measurement (Sakano et al., arXiv:1205.3005)."}, "notes": ["The bands, and so the gap, were made self-consistent with spin–orbit coupling, with no atom moved.", "The crystal has an inversion, which with time reversal keeps every level twofold, so no band's spins are split.", "Coordinates of k are in the reciprocal axes of the conventional cell.", "The remaining notes are on the crystal's structure and ground state.", "In a crystal of molecules, the gap in r²SCAN+rVV10 was typically 35 to 45% narrower than by G₀W₀ in our tests."], "structure": {"cell": {"a": 6.816, "b": 8.274, "c": 8.528, "alpha": 91.63, "beta": 101.11, "gamma": 94.83}, "sites": [["C", "2i", 0.017, 0.146, 0.2693], ["C", "2i", 0.03, 0.2894, 0.8605], ["C", "2i", 0.0388, 0.7819, 0.8788], ["C", "2i", 0.0908, 0.2146, 0.0075], ["C", "2i", 0.1444, 0.6336, 0.1736], ["C", "2i", 0.1928, 0.0735, 0.3056], ["C", "2i", 0.207, 0.5488, 0.3226], ["C", "2i", 0.2184, 0.7052, 0.9157], ["C", "2i", 0.2709, 0.1387, 0.0487], ["C", "2i", 0.2686, 0.6333, 0.0582], ["C", "2i", 0.3206, 0.07, 0.1943], ["H", "2i", 0.0821, 0.8497, 0.6455], ["H", "2i", 0.0839, 0.5031, 0.3778], ["H", "2i", 0.2333, 0.0177, 0.4193], ["H", "2i", 0.304, 0.454, 0.3082], ["H", "2i", 0.3137, 0.7021, 0.8277], ["H", "2i", 0.3699, 0.1349, 0.9638], ["H", "2i", 0.4056, 0.5728, 0.0862], ["H", "2i", 0.4585, 0.0109, 0.2235], ["Br", "2i", 0.1982, 0.2861, 0.7063], ["Br", "2i", 0.3798, 0.6992, 0.4916]], "relaxed_in": "r²SCAN+rVV10", "starting_structure": "a measured one from the Crystallography Open Database"}, "values": {"r²SCAN_gap_without_the_coupling_eV": 2.54, "r²SCAN_gap_with_the_coupling_eV": 2.54, "valence_top_at": "zone-boundary point k = (0, 0.5, −0.5)", "conduction_bottom_at": "zone-boundary point k = (0, 0.5, 0)", "valence_spin_splitting_meV": 0, "valence_spin_splitting_coefficient_α_eV_Å": 0, "conduction_spin_splitting_meV": 0, "conduction_spin_splitting_coefficient_α_eV_Å": 0}, "ground_state": {"method": "r²SCAN+rVV10", "program": "dft", "energy_above_hull_meV_per_atom": 139, "magnetic_order": "none"}, "notes_on_the_results": {"notes": ["Without the coupling, neither edge is a threefold level that lies clear of the other bands, so no split-off energy is given."]}, "run_times": {"this_property": ["r²SCAN single point, 2 runs (42 atoms): 8 s (24 k-points) and 13 s (90 k-points) on 16 vCPUs (AMD EPYC).", "r²SCAN single point with band energies, 2 runs (42 atoms, 24 k-points): 13 s (bands at 67 k-points) and 23 s (bands at 108 k-points) on 16 vCPUs (AMD EPYC).", "r²SCAN+SOC single point with band energies (42 atoms, 24 k-points, with a search for the band edges over many further k-points): 25 s on 16 vCPUs (AMD EPYC).", "Together these used 22 vCPU-minutes."]}}